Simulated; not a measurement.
{"formula": "Cs2Sc2HfTe6", "space_group": "C2/m", "property": "relaxed structure and formation energy", "method": {"name": "r²SCAN+rVV10", "program": "dft"}, "notes": ["A learned potential took the relaxation's first steps, and DFT finished it. No distortion of lower symmetry was looked for, except any that an order of spins or orbitals brings, so the crystal may be unstable against one.", "The values with spin–orbit coupling rest on a further run, with no atom moved. All the others leave it out.", "The hull is built from a list of measured and predicted phases of these elements, in the same method. Most of those were relaxed by a learned potential and then loosely by DFT, which in a few left the potential's cell as it was.", "In our tests the cohesive energies of 22 transition metals missed by 0.4 eV per atom on average, and a compound carries its elements' errors in proportion.", "A label such as Te1 counts that element's sites, in the structure's order.", "The formation energy is relative to bcc Cs, hcp Sc (ferromagnetic in r²SCAN+rVV10, unlike the real metal; the moments lower that metal by about 40 meV per Sc atom), hcp Hf and trigonal Te.", "Our list of phases has no other structure of this formula, so none was compared.", "Without spin–orbit coupling, a narrow gap in r²SCAN+rVV10 of a compound of Sb, Te, Hg or Tl can be too wide as well as too narrow.", "With spin–orbit coupling a gap in r²SCAN+rVV10 is usually too narrow, so it needn't be nearer the real one than the gap without."], "structure": {"cell": {"a": 7.231, "b": 12.545, "c": 9.372, "beta": 105.26}, "sites": [["Cs", "4g", 0, 0.1675, 0], ["Sc", "4h", 0, 0.3319, 0.5], ["Hf", "2c", 0, 0, 0.5], ["Te", "4i", 0.2703, 0, 0.3182], ["Te", "8j", 0.2288, 0.1629, 0.6832]], "relaxed_in": "r²SCAN+rVV10", "before_relaxation": {"source": "a calculated one from the Alexandria database", "space_group": "C2/m", "cell": {"a": 7.295, "b": 12.643, "c": 9.482, "beta": 105.2}, "sites": [["Cs", "4g", 0, 0.1674, 0], ["Sc", "4h", 0, 0.3318, 0.5], ["Hf", "2c", 0, 0, 0.5], ["Te", "4i", 0.2702, 0, 0.3199], ["Te", "8j", 0.2279, 0.1629, 0.6816]]}}, "values": {"formation_energy_eV_per_atom": -1.359, "energy_above_hull_meV_per_atom": 0, "cohesive_energy_eV_per_atom": 4.24, "band_gap_eV": 0.78, "gap_is_direct": false, "least_direct_gap_eV": 1.37, "density_g_per_cm3": 5.26, "volume_Å3_per_atom": 37.28, "magnetic_order": "none", "formation_energy_with_spin_orbit_eV_per_atom": -1.352, "band_gap_with_spin_orbit_eV": 0.47, "least_direct_gap_with_spin_orbit_eV": 1.0, "dimensions_of_bonding": 3, "is_polar": false, "nearest_neighbours_Å": {"Hf–Te": 2.89, "Sc–Te": 2.93, "Cs–Te": 3.75}, "neighbours": {"Cs": "6 Te (2 at 3.75 and 4 at 3.76 Å)", "Sc": "6 Te (2 at 2.93, 2 at 2.94 and 2 at 2.95 Å) [ScTe₆ octahedron]", "Hf": "6 Te (4 at 2.89 and 2 at 2.91 Å) [HfTe₆ octahedron]", "Te1": "1 Hf at 2.91 Å, 2 Sc at 2.94 Å and 2 Cs at 3.75 Å", "Te2": "1 Hf at 2.89 Å, 2 Sc at 2.93 and 2.95 Å and 2 Cs at 3.76 Å"}, "lowest_mixture_of_other_formulas": [{"formula": "Cs3Sc3HfTe8", "space_group": "R-3m", "share_of_atoms": 0.909, "formation_energy_eV_per_atom": -1.389, "structure_is_from": "Alexandria"}, {"formula": "HfTe2", "space_group": "P-3m1", "share_of_atoms": 0.091, "formation_energy_eV_per_atom": -0.981, "structure_is_from": "the Materials Project"}], "energy_above_that_mixture_meV_per_atom": -7}, "notes_on_the_results": {"notes": ["Through its 6 Te, Sc shares edges with 3 Sc and 3 Hf. Through its 6 Te, Hf shares edges with 6 Sc. That count leaves out Cs.", "The relaxed crystal is itself among the listed phases, one from Alexandria.", "No moments survive from a start with parallel spins.", "The band gap is indirect, from Γ to the zone-boundary point k = (0, 1, 0). The least direct gap lies at Γ. Here k is in the reciprocal axes of the conventional cell."], "on_the_method": {"known_error": "On compounds with a large volume per atom in our tests, it missed measured formation enthalpies by 0.06 eV per atom and volumes by 1.7% on average. Its competing phases and elements may have used any of our builds. Put on one zero, their energies agreed within 0.13 meV per atom in nine of ten, but about one magnetic run in fifty ended in another state."}}, "run_times": {"relaxation_and_ground_state": ["The learned potential PET-MAD, first guess at the structure, which DFT may not use (11 atoms): 14 s on 4 vCPUs (AMD EPYC).", "r²SCAN+rVV10 single point, 2 runs (11 atoms): 23 s (30 k-points) and 27 s (24 k-points, spin-polarised) on 4 vCPUs (Intel Xeon).", "r²SCAN+rVV10 single point (11 atoms, 96 k-points): 10 s on 16 vCPUs (Intel Xeon).", "r²SCAN+rVV10 relaxation, 2 runs (11 atoms): 11 s (100 k-points, 2 steps) and 15 s (45 k-points, 6 steps) on 16 vCPUs (Intel Xeon).", "r²SCAN+rVV10 single point with band energies, 3 runs (11 atoms, 75 k-points): from 16 s (bands at 34 k-points) to 24 s (bands at 117 k-points) on 16 vCPUs (Intel Xeon), summing to 57 s.", "r²SCAN+rVV10+SOC single point with band energies, 2 runs (11 atoms, 30 k-points): 13 s (bands at 11 k-points) and 17 s (with a search for the band edges over many further k-points) on 16 vCPUs (AMD EPYC).", "Together these used 37 vCPU-minutes."]}}